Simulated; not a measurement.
{"formula": "La3AuSiSe7", "space_group": "P6_3", "property": "dielectric response", "method": {"name": "r²SCAN perturbation theory for the field, and r²SCAN+rVV10 finite displacements for the vibrations, at 0 K", "program": "dft", "known_error": "In our tests against measurements, in r²SCAN, electronic permittivities over 5, in transition metals' compounds, were typically 16% too high (12 crystals), and static ones under 20 in those compounds were 13% off (10, mostly measured at room temperature)."}, "notes": ["The indices and the reflectance, at normal incidence, hold well below the gap and above the vibrations, and the polarisability is by Clausius and Mossotti's relation. A single permittivity is a mean over directions, and the single index and the reflectance follow from the mean electronic permittivity. The principal indices are listed lowest first, and the birefringence is their spread.", "Tensors have x along a and y in the plane of a and b, and a Born tensor is that of the atom at its site's listed position, with a row for each direction of the field. An element's sites are numbered in the structure's order.", "The listed frequencies are harmonic, at Γ and transverse, with each degenerate set given once. Stability away from Γ wasn't calculated.", "The static permittivity is for a cell that keeps its shape, so it leaves out any part from a piezoelectric strain.", "The values leave out spin–orbit coupling.", "The remaining notes are on the crystal's structure and ground state.", "The gap in r²SCAN+rVV10 is typically 20 to 30% too narrow, by our tests."], "structure": {"cell": {"a": 10.784, "c": 6.115}, "sites": [["La", "6c", 0.1262, 0.3567, 0], ["Au", "2a", 0, 0, 0.4749], ["Si", "2b", "1/3", "2/3", 0.5894], ["Se", "2b", "1/3", "2/3", 0.2213], ["Se", "6c", 0.0935, 0.2671, 0.4873], ["Se", "6c", 0.1098, 0.5851, 0.7333]], "relaxed_in": "r²SCAN+rVV10", "starting_structure": "a guess, made by putting other elements into another crystal's structure, and relaxing or resizing it with learned potentials"}, "values": {"static_permittivity": 15.2, "electronic_permittivity": 7.88, "ionic_permittivity": 7.33, "refractive_index": 2.81, "principal_refractive_indices": [2.763, 2.83, 2.83], "birefringence": 0.067, "reflectance_below_the_gap": 0.225, "electronic_polarisability_Å3_per_formula_unit": 51.2, "static_permittivity_tensor": [[15.2, 0, 0], [0, 15.2, 0], [0, 0, 15.3]], "electronic_permittivity_tensor": [[8.01, 0, 0], [0, 8.01, 0], [0, 0, 7.64]], "born_charges_e": [{"site": "La", "mean": 4.18, "tensor": [[3.51, -0.19, -0.4], [-0.11, 4.99, -0.64], [-0.26, -0.11, 4.04]]}, {"site": "Au", "mean": 0.42, "tensor": [[0.56, -0.01, 0], [0.01, 0.56, 0], [0, 0, 0.15]]}, {"site": "Si", "mean": 2.75, "tensor": [[2.55, 0.2, 0], [-0.2, 2.55, 0], [0, 0, 3.15]]}, {"site": "Se1", "mean": -2.13, "tensor": [[-1.9, -0.02, 0], [0.02, -1.9, 0], [0, 0, -2.6]]}, {"site": "Se2", "mean": -2.35, "tensor": [[-2.8, -0.16, -0.08], [-0.26, -1.65, 0.15], [0.05, 0.16, -2.6]]}, {"site": "Se3", "mean": -2.18, "tensor": [[-2.56, 0.19, -0.11], [0.32, -2.29, 0.23], [-0.19, 0.17, -1.68]]}], "infrared_active_frequencies_cm-1": [43, 50, 61, 66, 89, 91, 98, 116, 131, 131, 134, 138, 141, 152, 153, 173, 177, 186, 195, 222, 393, 433], "permittivity_that_each_adds": [0.35, 0.05, 0.01, 0.03, 0.38, 0.14, 0.89, 0.28, 0.06, 1.13, 0.41, 0.6, 0.05, 0.13, 2.03, 0.1, 0.26, 0.07, 0.0, 0.01, 0.23, 0.12], "other_optical_frequencies_cm-1": [56, 68, 73, 78, 81, 81, 94, 104, 108, 112, 119, 129, 133, 140, 146, 149, 151, 175, 179, 184, 195, 221, 405, 440], "highest_polar_longitudinal_frequency_cm-1": 445}, "ground_state": {"method": "r²SCAN+rVV10", "program": "dft", "energy_above_hull_meV_per_atom": 0, "magnetic_order": "none"}, "notes_on_the_results": {"notes": ["Of the 7.33 that the ions add to the mean permittivity, 2.03 comes from the vibration at 153 cm⁻¹ (kinetic energy 77% Se and 22% La), 1.13 from that at 131 cm⁻¹ (53% La and 45% Se) and 0.89 from that at 98 cm⁻¹ (72% Se and 23% La). The lowest vibration that adds 0.1 or more is at 43 cm⁻¹ (49% La, 28% Se and 22% Au), and adds 0.35. The polar vibrations' mean frequency, weighted by what each adds and taken over inverse squares, is 107 cm⁻¹.", "The lowest optical vibration's kinetic energy is 49% La, 28% Se and 22% Au, and the highest one's 84% Si and 15% Se."]}, "run_times": {"this_property": ["r²SCAN+rVV10 finite-difference Γ-point phonons with their ground state (24 atoms, 45 k-points): 4.2 min on 16 vCPUs (AMD EPYC).", "r²SCAN DFPT permittivity and Born charges with their ground state (24 atoms, 45 k-points, further k-points of its own for the field's response): 35 s on 16 vCPUs (AMD EPYC).", "Together these used 77 vCPU-minutes."]}}